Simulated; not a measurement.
{"formula": "Na5Mo2F13", "space_group": "C2/m", "property": "effective masses", "method": {"name": "r²SCAN+U without spin–orbit coupling or phonons, as the bare bands' conductivity masses, averaged over each edge's carriers at 300 K", "program": "The DFT code and BoltzTraP2 26.3.1"}, "notes": ["A carrier's mass is the harmonic mean over directions.", "The distance to the next band is the least at one k-point, among the states within 0.1 eV of the edge.", "The moments are held in their order, which a real crystal may have lost at 300 K. Another order, even of nearly the same energy, can halve or double a heavy mass.", "Values are capped at 50 mₑ. A heavier mass is only rough, and the interpolation's noise can make it far too light.", "These masses can depend strongly on the U, and with the same U two codes differed by a quarter in one of our tests. Real carriers in such a crystal may hop as small polarons, which are left out.", "Coordinates of k are in the reciprocal axes of the conventional cell.", "The remaining notes are on the crystal's structure and ground state.", "The gap in r²SCAN+U may be too narrow, but a U on Mo or W can also open a gap in a crystal that is really a metal.", "r²SCAN+U can choose the wrong magnetic order, or give one to a crystal that really has none."], "caution": "Some of these results are doubtful; see the notes after them.", "values": {"electron_mass_mₑ": 12, "electron_masses_by_direction_mₑ": {"along b": 7.3, "along c": 9.4, "normal to the bc plane": "over 50"}, "electron_density_of_states_mass_mₑ": 12, "effective_density_of_conduction_states_at_300_K_per_cm3": 1.1e+21, "conduction_bottom_at": "zone-boundary point k = (0.5, 0.5, 0)", "distance_to_the_next_conduction_band_of_its_spin_eV": 0.27, "hole_mass_mₑ": 22, "hole_masses_by_direction_mₑ": {"along b": 7.5, "at 13° from a": "over 50", "at 13° from the normal to the ab plane": "over 50"}, "hole_density_of_states_mass_mₑ": 29, "effective_density_of_valence_states_at_300_K_per_cm3": 3.9e+21, "valence_top_at": "zone-boundary point k = (0.5, 0.5, −0.5)", "distance_to_the_next_valence_band_of_its_spin_eV": 0.0}, "structure": {"cell": {"a": 11.421, "b": 5.436, "c": 8.302, "beta": 97.01}, "sites": [["Na", "2a", 0, 0, 0], ["Na", "4i", 0.1623, 0, 0.4258], ["Na", "4i", 0.28, 0, 0.8463], ["Mo", "4i", 0.4262, 0, 0.2593], ["F", "2d", 0, 0.5, 0.5], ["F", "8j", 0.0594, 0.2619, 0.2461], ["F", "8j", 0.1344, 0.2795, 0.9256], ["F", "8j", 0.1824, 0.2621, 0.6434]], "relaxed_in": "r²SCAN+U (U = 2.7 eV on Mo)", "starting_structure": "a calculated one from the Open Quantum Materials Database"}, "ground_state": {"method": "r²SCAN+U", "program": "dft", "energy_above_hull_meV_per_atom": 0, "magnetic_order": "antiferromagnetic"}, "notes_on_the_results": {"notes": ["The conduction band comes within 0.02 eV of its bottom at a point near k = (0.09, 0.47, 0) too.", "Electrons, whose edge lies at the zone-boundary point k = (0.5, 0.5, 0): 7.33 mₑ along b, 9.39 along c and 1400 normal to the bc plane, with a harmonic mean of 12.3. Their band comes within 0.02 eV of that edge at a point near k = (0.09, 0.47, 0), where the gap counts as direct. Their density-of-states mass, with all bands and valleys, is 12.5 mₑ. At the edge's own wavevector, the next band of its spin lies 0.53 eV higher. Among the states within 0.1 eV of the edge, that vertical distance falls to about 0.27 eV.", "The valence band comes within 0.02 eV of its top at a point near k = (0.09, 0.47, 0) too.", "Holes, whose edge lies at the zone-boundary point k = (0.5, 0.5, −0.5): 7.48 mₑ along b, 310 at 13° from a and 840 at 13° from the normal to the ab plane, with a harmonic mean of 21.7. Their band comes within 0.02 eV of that edge at a point near k = (0.09, 0.47, 0), where the gap counts as direct. Their density-of-states mass, with all bands and valleys, is 29.1 mₑ. At the edge's own wavevector, the next band of its spin lies 0.01 eV lower. Among the states within 0.1 eV of the edge, that vertical distance falls to zero.", "HSE06 puts the valence top at zone-boundary point k = (0.5, 0.5, 0), so the holes' masses may differ from these.", "The remaining notes are on the crystal's structure and ground state.", "In rougher runs, whose k-points may differ, another magnetic order lies only 2.0 meV per Mo above the one that is given, and has a gap in r²SCAN+U that is about 0.3 eV narrower."], "on_the_method": {"known_error": "We have no test on magnets or on bands as narrow as its electrons' and holes', whose masses depend strongly on the functional and the U, and whose real carriers often hop as small polarons."}}, "run_times": {"this_property": ["r²SCAN+U single point with band energies, 5 runs (20 atoms, 180 k-points, spin-polarised): from 42 s (bands at 2 k-points) to 3.3 min (bands at 320 k-points) on 16 vCPUs, summing to 8.7 min.", "BoltzTraP2, band interpolation and Boltzmann transport (20 atoms, 8 bands, 220 irreducible k-points): 7 s on 4 vCPUs (AMD EPYC).", "Together these used 2.3 vCPU-hours."]}}